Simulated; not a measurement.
{"material": "amorphous Sb₆₀Ge₆Se₃₄", "family": "selector and phase-change alloys", "design": {"base": "Sb", "second": "Se", "second_percent": 34, "third": "Ge", "third_percent": 6, "fourth": null, "fourth_percent": 0}, "nominal_atomic_percent": {"Ge": 6.0, "Sb": 60.0, "Se": 34.0}, "method": "One cell of this glass, which learned potentials quenched from the melt and DFT then relaxed. One cell's values scatter about the glass's. The melts were cooled under a load, which was chosen to bring six trial glasses near their measured densities. So fast a quench leaves more disorder than a real glass has, and the composition may really crystallise or unmix. The cells were relaxed in r²SCAN+rVV10 at one k-point, without spin, first by VASP and then more tightly by our DFT code, which moved this cell's atoms by up to 0.31 Å. The density, the neighbours, the spectrum and HSE06's levels are our DFT code's, of the cells as it left them. The moduli, the formation energy and any dielectric constant are VASP's, of the cells as VASP had left them. A cell counts as relaxed if no force is over 0.15 eV/Å. A learned potential proposes how the ions follow a strain or a field, and directions in which it slides are pinned. That can leave one cell's modulus a fifth too high. The moduli are Voigt's averages, an upper bound. Neighbours are counted within 0.4 Å of the sum of their covalent radii but not across four-membered rings, and their means are over the atoms. The mean bond length averages each kind of bond's median. The formation energy is from the elements' crystals and molecules, whose runs had their own cutoff and k-meshes, with no correction. The electrons' responses are plain r²SCAN's. The spectrum is our DFT code's, of independent electrons on a 2×2×2 mesh, with the empty bands raised by HSE06's shift. Tauc's line is fitted where α is 100,000 to 400,000 per cm. The index is at 1550 nm, from that spectrum alone. The index leaves out the defects' absorption, below the Tauc gap or under 0.25 eV in r²SCAN. A nearly gapless cell's index can be a fifth from the others'. In plain r²SCAN this cell's gap is 0.52 eV at Γ, but 0.33 eV on the spectrum's mesh, so a gap at Γ overstates its band gap.", "check_against_measurements": {"summary": "Against measurements on chalcogenide films and glasses, this method's mean error, and its root-mean-square error in a change, were: density 3% low and 4% (32 cases, and 1 with no value); Young's modulus 14% low and 20% (32 cases); index 7% high and 11% (18 cases); dielectric constant κ 4% high and 24% (8 cases, and 2 with no value); Tauc gap 22% low and 29% (27 cases). Over amorphous materials of all sorts, they were 1% high and 2% for 50 bond lengths, and 1% high and 13% for 53 coordination numbers. Between like materials the Tauc gap did no better than predicting no change. There were too few cases to judge dielectric constant κ. No formation energy or thermal conductivity was compared. The check didn't have our DFT code's relaxation, spectra and levels, so the errors with those are untested.", "properties": {"density": {"bar": "met", "least_change_taken_as_resolved": "10%"}, "Young's modulus": {"bar": "missed, with an error in a change of 20%, against a bar of 13% and 44% for predicting no change", "least_change_taken_as_resolved": "22%"}, "refractive index": {"bar": "missed, with an error in a change of 11%, against a bar of 3.5% and 22% for predicting no change", "least_change_taken_as_resolved": "13%"}, "mean bond length": {"bar": "missed, with an error in a change of 2.7% among films, against a bar of 2% and 22% for predicting no change", "least_change_taken_as_resolved": "4%"}, "mean coordination number": {"bar": "missed, with an error in a change of 13% (15% among films), against a bar of 10% and 69% for predicting no change", "least_change_taken_as_resolved": "17%"}}, "failed": {"Tauc gap, between like materials": "an error in a change of 29%, against a bar of 9% and 24% for predicting no change"}}, "atoms_in_the_cell": {"Ge": 6, "Sb": 60, "Se": 34}, "density_g_per_cm3": 5.706, "youngs_modulus_gpa": null, "mean_coordination": 2.78, "mean_bond_length_angstrom": 2.742, "formation_energy_ev_per_atom": -0.027, "refractive_index": 5.099, "tauc_gap_ev": 0.471, "bulk_modulus_gpa": null, "shear_modulus_gpa": null, "hse06_gap_between_levels_at_gamma_ev": 0.727, "failures": ["It gave no response to a field. As VASP had left it, its Born charges missed their sum rule by over 0.1 e an atom, as a stalled run's can, and it is left out."], "structure_from_the_learned_potential": {"cubic_cell_side_angstrom": 14.274, "positions_angstrom": {"Ge": [[7.656, 12.614, 13.581], [10.362, 13.58, 11.083], [9.958, 8.792, 7.182], [5.374, 1.475, 13.153], [1.638, 0.162, 6.317], [9.173, 13.141, 7.634]], "Sb": [[14.005, 2.679, 7.633], [11.097, 1.71, 10.296], [4.368, 9.65, 14.032], [2.012, 4.094, 0.102], [2.356, 3.378, 8.733], [1.469, 4.499, 11.509], [10.893, 4.966, 5.571], [6.594, 6.13, 2.971], [1.701, 12.442, 2.562], [7.742, 6.268, 9.655], [4.79, 9.758, 10.131], [5.026, 2.723, 2.22], [13.424, 7.511, 12.989], [14.058, 4.086, 4.966], [5.543, 13.291, 12.138], [8.032, 7.791, 4.946], [12.444, 4.52, 1.756], [7.594, 0.099, 3.771], [13.945, 13.147, 9.24], [10.893, 0.938, 7.509], [7.395, 12.291, 5.812], [13.336, 14.139, 13.011], [2.335, 12.64, 10.206], [10.567, 7.689, 9.65], [6.085, 3.893, 6.201], [1.804, 9.043, 6.107], [4.001, 9.121, 3.798], [1.755, 13.114, 13.018], [10.72, 10.596, 13.851], [13.312, 8.493, 9.82], [12.206, 4.787, 8.721], [8.317, 5.654, 6.781], [12.9, 4.884, 11.663], [11.449, 3.236, 13.517], [13.672, 10.055, 7.414], [6.826, 4.942, 13.667], [4.043, 8.087, 7.86], [8.272, 3.43, 10.385], [13.009, 9.574, 2.757], [12.325, 11.664, 11.128], [5.574, 3.524, 11.47], [6.984, 12.16, 1.888], [4.929, 5.64, 9.102], [5.27, 1.096, 8.523], [0.546, 10.504, 13.056], [5.855, 9.379, 6.035], [10.556, 10.441, 4.083], [13.941, 1.384, 10.648], [4.303, 12.503, 0.343], [10.163, 2.27, 4.823], [10.84, 6.59, 3.088], [2.979, 12.046, 6.54], [4.169, 11.939, 3.932], [2.605, 6.213, 3.323], [11.995, 0.492, 1.865], [5.424, 12.523, 7.949], [4.545, 7.209, 11.628], [12.93, 1.459, 4.383], [12.772, 13.446, 6.148], [9.3, 10.253, 10.328]], "Se": [[11.007, 8.015, 14.005], [0.055, 6.223, 0.892], [1.894, 3.666, 3.452], [10.634, 11.179, 7.913], [12.155, 8.431, 6.034], [1.765, 7.033, 11.519], [3.517, 1.893, 6.662], [2.716, 1.389, 10.371], [12.962, 11.427, 0.908], [7.856, 10.329, 12.867], [5.044, 0.632, 3.788], [8.225, 13.269, 9.879], [7.289, 9.303, 8.949], [7.216, 3.648, 3.826], [10.191, 2.358, 2.031], [1.978, 9.37, 0.758], [13.9, 1.856, 0.522], [3.32, 1.6, 0.14], [9.402, 4.658, 12.46], [14.193, 6.373, 8.484], [8.829, 5.97, 1.579], [9.668, 13.929, 13.361], [9.197, 10.447, 1.831], [0.198, 11.109, 4.324], [10.756, 13.054, 4.291], [1.962, 10.028, 10.674], [7.467, 1.799, 7.24], [4.106, 5.588, 0.299], [1.555, 0.455, 3.845], [6.972, 1.896, 0.647], [0.656, 6.959, 4.906], [5.806, 8.914, 1.844], [7.185, 7.193, 12.348], [4.361, 5.994, 5.217]]}}, "structure_relaxed_by_dft": {"cubic_cell_side_angstrom": 14.477, "positions_angstrom": {"Ge": [[7.775, 12.797, 13.74], [10.397, 13.797, 11.115], [10.166, 9.181, 7.21], [5.289, 1.599, 13.563], [1.778, 0.348, 6.524], [9.24, 13.29, 7.72]], "Sb": [[14.152, 2.815, 7.804], [11.063, 1.738, 10.234], [4.553, 9.894, 14.259], [1.96, 4.069, 0.326], [2.292, 3.495, 8.884], [1.476, 4.463, 11.812], [11.131, 5.075, 5.589], [6.632, 6.214, 2.964], [1.7, 12.674, 2.793], [7.749, 6.184, 9.892], [4.952, 9.829, 10.341], [4.998, 2.797, 2.417], [13.737, 7.589, 13.134], [14.305, 4.11, 5.049], [5.482, 13.597, 12.5], [8.072, 7.904, 4.854], [12.91, 4.892, 2.035], [7.552, 0.078, 3.707], [14.036, 13.45, 9.171], [10.83, 0.971, 7.466], [7.416, 12.487, 5.859], [13.439, 13.945, 12.986], [2.221, 12.818, 10.117], [10.668, 7.859, 9.631], [6.529, 4.012, 6.231], [1.853, 9.148, 6.298], [3.981, 9.307, 3.847], [1.803, 13.366, 12.972], [11.152, 10.553, 14.155], [13.348, 8.603, 10.055], [12.454, 4.969, 8.827], [8.657, 5.927, 6.811], [13.105, 5.007, 11.938], [11.912, 3.512, 14.151], [13.949, 10.157, 7.705], [7.255, 4.936, 13.859], [4.187, 8.259, 7.996], [7.605, 3.274, 10.498], [13.303, 9.651, 2.942], [12.43, 11.961, 11.044], [5.215, 3.824, 12.096], [7.052, 12.332, 1.849], [4.922, 5.794, 9.304], [5.342, 1.274, 8.477], [0.784, 10.666, 13.061], [5.931, 9.481, 6.02], [10.763, 10.579, 4.01], [13.88, 1.331, 10.79], [4.491, 12.725, 0.601], [10.304, 2.438, 4.679], [11.034, 6.79, 3.132], [3.032, 12.35, 6.703], [4.199, 12.155, 4.076], [2.592, 6.383, 3.301], [12.308, 0.49, 1.902], [5.484, 12.876, 8.017], [4.688, 7.208, 11.874], [13.072, 1.527, 4.461], [12.697, 13.644, 6.172], [9.288, 10.354, 10.628]], "Se": [[11.392, 7.959, 14.223], [0.203, 6.459, 0.985], [1.887, 3.799, 3.458], [10.917, 11.553, 7.901], [12.414, 8.664, 6.242], [1.99, 6.972, 11.821], [3.59, 2.138, 6.692], [2.869, 1.399, 10.27], [13.259, 11.425, 1.004], [7.962, 10.478, 13.016], [5.073, 0.704, 3.994], [8.284, 13.358, 9.979], [7.371, 9.382, 9.18], [7.391, 3.791, 3.793], [10.345, 2.192, 1.954], [2.111, 9.49, 0.529], [13.974, 2.009, 0.296], [3.269, 1.597, 0.433], [9.108, 3.579, 12.592], [14.418, 6.564, 8.726], [9.115, 5.949, 1.643], [9.847, 13.984, 13.458], [9.547, 10.413, 1.732], [0.263, 11.194, 4.498], [10.934, 13.211, 4.121], [1.975, 10.2, 10.664], [7.508, 1.702, 6.893], [4.074, 5.448, 0.678], [1.519, 0.464, 4.016], [6.924, 2.002, 0.825], [0.804, 6.981, 5.225], [5.76, 9.001, 1.905], [7.621, 7.103, 12.394], [4.564, 6.029, 4.924]]}}, "structure_as_vasp_had_left_it": {"cubic_cell_side_angstrom": 14.47, "positions_angstrom": {"Ge": [[7.763, 12.825, 13.74], [10.372, 13.819, 11.12], [10.092, 9.102, 7.25], [5.359, 1.644, 13.552], [1.806, 0.366, 6.536], [9.214, 13.248, 7.713]], "Sb": [[14.146, 2.84, 7.859], [11.061, 1.761, 10.208], [4.539, 9.904, 14.226], [1.961, 4.04, 0.323], [2.31, 3.491, 8.919], [1.446, 4.45, 11.799], [11.202, 5.019, 5.583], [6.619, 6.215, 3.025], [1.772, 12.68, 2.758], [7.721, 6.278, 9.839], [4.896, 9.859, 10.291], [5.023, 2.842, 2.412], [13.668, 7.561, 13.075], [14.354, 4.148, 5.139], [5.486, 13.628, 12.489], [8.096, 7.876, 4.934], [12.845, 4.726, 1.961], [7.574, 0.103, 3.707], [14.005, 13.402, 9.187], [10.816, 0.929, 7.443], [7.387, 12.479, 5.838], [13.408, 13.949, 13.012], [2.202, 12.772, 10.136], [10.655, 7.828, 9.689], [6.517, 4.007, 6.257], [1.773, 9.172, 6.181], [4.027, 9.293, 3.827], [1.775, 13.326, 12.999], [11.085, 10.545, 14.131], [13.341, 8.66, 10.031], [12.467, 5.007, 8.923], [8.692, 5.845, 6.852], [13.049, 4.929, 11.939], [11.903, 3.233, 14.077], [13.854, 10.168, 7.605], [7.217, 5.082, 13.87], [4.115, 8.254, 7.962], [7.705, 3.363, 10.53], [13.348, 9.585, 2.822], [12.384, 11.946, 11.084], [5.255, 3.862, 12.069], [7.041, 12.349, 1.858], [4.892, 5.813, 9.28], [5.356, 1.27, 8.542], [0.748, 10.619, 13.08], [5.93, 9.465, 6.048], [10.834, 10.512, 4.003], [13.886, 1.313, 10.78], [4.474, 12.748, 0.598], [10.322, 2.393, 4.688], [11.06, 6.713, 3.114], [3.016, 12.338, 6.723], [4.239, 12.148, 4.115], [2.594, 6.391, 3.206], [12.431, 0.393, 1.97], [5.478, 12.857, 8.041], [4.659, 7.272, 11.855], [13.12, 1.548, 4.508], [12.745, 13.631, 6.175], [9.28, 10.373, 10.605]], "Se": [[11.343, 7.959, 14.268], [0.129, 6.327, 0.895], [1.833, 3.825, 3.313], [10.86, 11.488, 7.928], [12.325, 8.584, 6.236], [1.916, 6.952, 11.889], [3.634, 2.148, 6.728], [2.872, 1.372, 10.285], [13.238, 11.434, 0.959], [7.964, 10.514, 13.025], [5.092, 0.73, 3.981], [8.261, 13.37, 9.978], [7.356, 9.435, 9.14], [7.417, 3.804, 3.822], [10.403, 2.028, 1.922], [2.103, 9.465, 0.551], [14.095, 1.956, 0.333], [3.343, 1.6, 0.436], [9.178, 3.876, 12.616], [14.43, 6.607, 8.723], [9.059, 5.972, 1.66], [9.805, 14.063, 13.454], [9.53, 10.455, 1.758], [0.276, 11.142, 4.418], [11.004, 13.166, 4.106], [1.966, 10.152, 10.665], [7.535, 1.727, 6.957], [4.078, 5.459, 0.651], [1.553, 0.462, 4.02], [6.985, 2.081, 0.822], [0.699, 7.037, 5.047], [5.785, 8.992, 1.856], [7.485, 7.247, 12.363], [4.475, 5.987, 4.932]]}}, "notes_on_the_results": {"why_null": "Values of youngs_modulus_gpa, bulk_modulus_gpa and shear_modulus_gpa that aren't known to be sound are left out."}, "run_times": ["melt and quench on a learned NEP in LAMMPS, and an anneal on PET-MAD-S 1.6, 6 runs (100 atoms): 866 to 1,388 s each on 4 vCPUs (AMD EPYC).", "r²SCAN+rVV10 relaxation in our DFT code, 6 runs (100 atoms): 121 to 256 s each on 8 vCPUs (AMD EPYC, Intel Xeon).", "r²SCAN optical spectrum and HSE06 levels in our DFT code, 6 runs (100 atoms): 158 to 301 s each on 16 vCPUs (AMD EPYC, Intel Xeon)."]}